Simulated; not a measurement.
{"formula": "RbKCeF6", "space_group": "P-31c", "property": "electric field gradients and quadrupole couplings", "method": {"name": "r²SCAN", "program": "dft", "known_error": "In our tests on 74 crystals, 83 quadrupole couplings of various elements lay typically 10% from the measured ones, and within 25% four times in five, though small ones can be far off."}, "notes": ["The gradients are for atoms at rest. Vzz is the tensor's principal value of largest size. A coupling is the size of eQVzz/h, for the isotope's tabulated quadrupole moment Q (Stone, IAEA, INDC(NDS)-0833, 2021).", "Spin–orbit coupling is left out, which can move the gradients at and beside Ce. In our tests it moved some heavy elements' by next to nothing, and Bi's in Bi₂Se₃ by over half.", "The remaining notes are on the crystal's structure and ground state.", "The gap of a halide in r²SCAN is typically 25 to 35% too narrow, by our tests."], "structure": {"cell": {"a": 6.642, "c": 10.296}, "sites": [["Rb", "2b", 0, 0, 0], ["K", "2c", "1/3", "2/3", 0.25], ["Ce", "2d", "2/3", "1/3", 0.25], ["F", "12i", 0.0537, 0.3928, 0.6385]], "relaxed_in": "r²SCAN", "starting_structure": "a calculated one from the Alexandria database"}, "values": {"sites": {"Rb": {"Vzz_1e21_V_per_m2": 3.12, "asymmetry": 0.0, "isotope": "87Rb", "quadrupole_coupling_size_MHz": 10.1, "highest_NQR_line_MHz": 5.03}, "K": {"Vzz_1e21_V_per_m2": 1.71, "asymmetry": 0.0, "Vzz_axis": "along c", "isotope": "39K", "quadrupole_coupling_size_MHz": 2.49, "highest_NQR_line_MHz": 1.25}, "Ce": {"Vzz_1e21_V_per_m2": 13.4, "asymmetry": 0.0}, "F": {"Vzz_1e21_V_per_m2": 2.3, "asymmetry": 0.2}}}, "ground_state": {"method": "r²SCAN", "program": "dft", "energy_above_hull_meV_per_atom": 75, "magnetic_order": "none"}, "run_times": {"this_property": ["r²SCAN single point with electric field gradients (18 atoms, 144 k-points): 1.8 min on 4 vCPUs (Intel Xeon)."]}}